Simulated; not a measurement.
{"formula": "La2IrPd", "space_group": "Amm2", "property": "plasma frequency and Fermi velocity", "method": {"name": "r²SCAN", "program": "The DFT code and BoltzTraP2 26.3.1", "known_error": "In our tests on 28 metals, its plasma frequencies missed the measured ones by 13% in the median and were mostly too high, most of all in the magnets Fe and FeSn, at 1.7 and 2.6 times the measured."}, "notes": ["BoltzTraP2 interpolated the bands from 342 irreducible k-points. The sums over the Fermi surface are at 300 K, without spin–orbit coupling. The plasma frequency is Drude's, unscreened. All electrons are taken to have one mean free path λ, which isn't calculated. Correlations that make electrons heavier are left out."], "caution": "The crystal's structure or ground state is in some doubt; see the notes after the results.", "structure": {"cell": {"a": 4.445, "b": 3.998, "c": 11.072}, "sites": [["La", "2a", 0, 0, 0], ["La", "2b", 0.5, 0, 0.2742], ["Ir", "2a", 0, 0, 0.7327], ["Pd", "2b", 0.5, 0, 0.5542]], "relaxed_in": "r²SCAN", "starting_structure": "a calculated one from the Open Quantum Materials Database"}, "values": {"plasma_frequency_eV": 4.42, "rms_fermi_velocity_1e5_m_per_s": 5.87, "resistivity_times_mean_free_path_1e-16_ohm_m2": 15.2, "lowest_plasma_frequency_eV": 3.97, "highest_plasma_frequency_eV": 4.67, "resistivity_times_mean_free_path_along_best_axis_1e-16_ohm_m2": 13.6, "resistivity_times_mean_free_path_along_worst_axis_1e-16_ohm_m2": 19.2}, "ground_state": {"method": "r²SCAN", "program": "dft", "energy_above_hull_meV_per_atom": 23, "magnetic_order": "none"}, "notes_on_the_results": {"notes": ["The plasma frequency is 4.67 eV along a, 4.58 along b and 3.97 along c, with a root mean square of 4.42. On their own k-mesh, these sums have 0.53 states per eV and atom at the Fermi level.", "The resistivity times λ is 13.6 × 10⁻¹⁶ Ω m² along b, 13.9 along a and 19.2 along c, with a harmonic mean of 15.2.", "The remaining notes are on the crystal's structure and ground state.", "The crystal lies 23 meV per atom above another structure of this formula, one from OQMD in space group P2_1/m."]}, "run_times": {"this_property": ["r²SCAN single point with band energies, 3 runs (4 atoms, 480 k-points): from 21 s (bands at 136 k-points) to 41 s (bands at 320 k-points) on 4 vCPUs (AMD EPYC), summing to 87 s.", "BoltzTraP2, band interpolation and Boltzmann transport, 2 runs (4 atoms, 3 bands): 5 s (136 irreducible k-points) and 5 s (342 irreducible k-points) on 4 vCPUs (AMD EPYC).", "Together these used 6.5 vCPU-minutes."]}}